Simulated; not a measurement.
{"formula": "ScPd9Te2", "space_group": "P4/mmm", "property": "relaxed structure and formation energy", "method": {"name": "r²SCAN", "program": "dft", "known_error": "On alloys and other crystals with few anions or none in our tests, it missed measured formation enthalpies by 0.05 eV per atom and volumes by 1.5% on average. Its competing phases and elements may have used any of our builds. Put on one zero, their energies agreed within 0.13 meV per atom in nine of ten, but about one magnetic run in fifty ended in another state."}, "notes": ["A learned potential took the relaxation's first steps, and DFT finished it. No distortion of lower symmetry was looked for, except any that an order of spins or orbitals brings, so the crystal may be unstable against one.", "The values with spin–orbit coupling rest on a further run, with no atom moved. All the others leave it out.", "The hull is built from a list of measured and predicted phases of these elements, in the same method. Most of those were relaxed by a learned potential and then loosely by DFT, which in a few left the potential's cell as it was.", "In our tests the cohesive energies of 22 transition metals missed by 0.4 eV per atom on average, and a compound carries its elements' errors in proportion.", "The states at the Fermi level are averaged over about 0.1 eV.", "A label such as Pd1 counts that element's sites, in the structure's order.", "The formation energy is relative to hcp Sc (ferromagnetic in r²SCAN, unlike the real metal; the moments lower that metal by about 40 meV per Sc atom), fcc Pd (ferromagnetic in r²SCAN, unlike the real metal; the moments lower that metal by about 10 meV per Pd atom) and trigonal Te.", "Our list of phases has no other structure of this formula, so none was compared."], "structure": {"cell": {"a": 4.018, "c": 12.193}, "sites": [["Sc", "1a", 0, 0, 0], ["Pd", "1c", 0.5, 0.5, 0], ["Pd", "2e", 0, 0.5, 0.5], ["Pd", "2h", 0.5, 0.5, 0.3307], ["Pd", "4i", 0, 0.5, 0.1602], ["Te", "2g", 0, 0, 0.3318]], "relaxed_in": "r²SCAN", "before_relaxation": {"source": "a calculated one from the Alexandria database", "space_group": "P4/mmm", "cell": {"a": 4.056, "c": 12.238}, "sites": [["Sc", "1a", 0, 0, 0], ["Pd", "1c", 0.5, 0.5, 0], ["Pd", "2e", 0, 0.5, 0.5], ["Pd", "2h", 0.5, 0.5, 0.3317], ["Pd", "4i", 0, 0.5, 0.1612], ["Te", "2g", 0, 0, 0.3314]]}}, "values": {"formation_energy_eV_per_atom": -0.399, "energy_above_hull_meV_per_atom": 82, "cohesive_energy_eV_per_atom": 4.19, "band_gap_eV": 0.0, "states_at_fermi_level_per_eV_per_atom": 0.69, "unenhanced_sommerfeld_coefficient_mJ_per_K2_per_mol_of_atoms": 1.63, "density_g_per_cm3": 10.61, "volume_Å3_per_atom": 16.4, "magnetic_order": "none", "formation_energy_with_spin_orbit_eV_per_atom": -0.391, "band_gap_with_spin_orbit_eV": 0.0, "states_at_fermi_level_with_spin_orbit_per_eV_per_atom": 0.71, "dimensions_of_bonding": 3, "is_polar": false, "nearest_neighbours_Å": {"Pd–Pd": 2.8, "Sc–Pd": 2.8, "Pd–Te": 2.84}, "neighbours": {"Sc": "12 Pd (8 at 2.80 and 4 at 2.84 Å) [cuboctahedron]", "Pd1": "8 Pd at 2.80 Å and 4 Sc at 2.84 Å [cuboctahedron]", "Pd2": "8 Pd (4 at 2.84 and 4 at 2.88 Å) and 4 Te at 2.87 Å", "Pd3": "4 Te at 2.84 Å and 8 Pd (4 at 2.88 and 4 at 2.89 Å)", "Pd4": "2 Sc at 2.80 Å, 8 Pd (2 at 2.80, 4 at 2.84 and 2 at 2.89 Å) and 2 Te at 2.90 Å", "Te": "12 Pd (4 at 2.84, 4 at 2.87 and 4 at 2.90 Å) [TePd₁₂ cuboctahedron]"}, "lowest_mixture_of_other_formulas": [{"formula": "Sc2Pd8Te", "space_group": "P4/mmm", "share_of_atoms": 0.458, "formation_energy_eV_per_atom": -0.74, "structure_is_by_analogy": true}, {"formula": "Pd5Te", "space_group": "C2/m", "share_of_atoms": 0.393, "formation_energy_eV_per_atom": -0.208, "structure_is_by_analogy": true}, {"formula": "Pd3Te2", "space_group": "R32", "share_of_atoms": 0.149, "formation_energy_eV_per_atom": -0.398, "structure_is_from": "OQMD"}], "energy_above_that_mixture_meV_per_atom": 82}, "notes_on_the_results": {"notes": ["Through their 4 Te, Pd2 and Pd3 each share edges with 12 Pd, and corners with 20 Pd (Pd–Te–Pd 119 to 179°). Through its 2 Te, Pd4 shares edges with 3 Pd, and corners with 16 Pd (Pd–Te–Pd 59 to 179°). That count leaves out Sc.", "No lower state came from starting with parallel or opposed spins."]}, "run_times": {"relaxation_and_ground_state": ["The learned potential PET-MAD, first guess at the structure, which DFT may not use (12 atoms): 9 s on 4 vCPUs (AMD EPYC).", "r²SCAN single point, 9 runs (12 atoms): from 12 s (144 k-points, light settings) to 45 s (144 k-points, spin-polarised, light settings) on 4 vCPUs (Intel Xeon), summing to 4.5 min.", "r²SCAN single point, 3 runs (24 atoms, 72 k-points, spin-polarised, light settings): 18 to 52 s each on 16 vCPUs (Intel Xeon), summing to 1.7 min.", "r²SCAN relaxation (12 atoms, 243 k-points, 5 steps): 6 s on 16 vCPUs (AMD EPYC).", "r²SCAN single point with band energies (12 atoms, 256 k-points, bands at 115 k-points): 7 s on 16 vCPUs (AMD EPYC).", "r²SCAN single point with density of states (12 atoms, 147 k-points, 1,176-point k-mesh for the density of states): 14 s on 16 vCPUs (Intel Xeon).", "r²SCAN+SOC single point with density of states (12 atoms, 147 k-points, 1,176-point k-mesh for the density of states): 60 s on 16 vCPUs (Intel Xeon).", "Together these used 69 vCPU-minutes."]}}